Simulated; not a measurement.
{"formula": "KCrGeSe3", "space_group": "P2_1/m", "property": "effective masses", "method": {"name": "r²SCAN+rVV10 without spin–orbit coupling or phonons, as the bare bands' conductivity masses, averaged over each edge's carriers at 300 K", "program": "The DFT code and BoltzTraP2 26.3.1", "known_error": "We have no test on magnets, whose masses depend strongly on the functional."}, "notes": ["A carrier's mass is the harmonic mean over directions.", "The distance to the next band is the least at one k-point, among the states within 0.1 eV of the edge.", "A density-of-states mass is that of one band with both spins which would hold as many carriers.", "The moments are held in their order, which a real crystal may have lost at 300 K. Another order, even of nearly the same energy, can halve or double a heavy mass.", "Coordinates of k are in the reciprocal axes of the conventional cell.", "The remaining notes are on the crystal's structure and ground state.", "Without a U, the gap in r²SCAN+rVV10 of a compound with moments on an open d shell can be several times too narrow.", "r²SCAN+rVV10 can choose the wrong magnetic order, or give one to a crystal that really has none."], "caution": "The crystal's structure or ground state is in some doubt; see the notes after the results.", "values": {"electron_mass_mₑ": 0.79, "electron_masses_by_direction_mₑ": {"along b": 0.57, "at 17° from [101]": 0.61, "at 4° from [10−1]": 2.5}, "electron_density_of_states_mass_mₑ": 0.97, "effective_density_of_conduction_states_at_300_K_per_cm3": 2.4e+19, "conduction_bottom_at": "zone-boundary point k = (0, 0, 0.5)", "distance_to_the_next_conduction_band_of_its_spin_eV": 0.01, "distance_to_the_conduction_bottom_of_the_other_spin_eV": 0.54, "hole_mass_mₑ": 0.59, "hole_masses_by_direction_mₑ": {"along b": 0.24, "at 5° from [101]": 1.6, "at 18° from [10−1]": 3.3}, "hole_density_of_states_mass_mₑ": 0.99, "effective_density_of_valence_states_at_300_K_per_cm3": 2.5e+19, "valence_top_at": "near k = (0.48, 0.09, −0.47)", "distance_to_the_next_valence_band_of_its_spin_eV": 0.7, "distance_to_the_valence_top_of_the_other_spin_eV": 0.14}, "structure": {"cell": {"a": 8.277, "b": 3.777, "c": 10.232, "beta": 110.53}, "sites": [["K", "2e", 0.2185, 0.25, 0.2608], ["Cr", "2e", 0.6294, 0.25, 0.1543], ["Ge", "2e", 0.1291, 0.25, 0.5541], ["Se", "2e", 0.1411, 0.25, 0.7951], ["Se", "2e", 0.5905, 0.25, 0.9008], ["Se", "2e", 0.6509, 0.25, 0.4155]], "relaxed_in": "r²SCAN+rVV10", "starting_structure": "a calculated one from the Open Quantum Materials Database"}, "ground_state": {"method": "r²SCAN+rVV10", "program": "dft", "energy_above_hull_meV_per_atom": 16, "magnetic_order": "ferromagnetic", "kind_of_order_is_decided_in_this_method": false}, "notes_on_the_results": {"notes": ["The remaining notes are on the crystal's structure and ground state.", "The magnetic order is undecided, since the lowest states are too close to rank with confidence.", "The gap depends on the order: in r²SCAN+rVV10 and on the same k-points, another state, with opposed spins and no net moment, has a gap that is 0.07 eV wider."]}, "run_times": {"this_property": ["r²SCAN+rVV10 single point with band energies, 7 runs (12 atoms, 144 k-points, spin-polarised): from 12 s (bands at 1 k-point) to 74 s (bands at 320 k-points) on 16 vCPUs, summing to 5.4 min.", "BoltzTraP2, band interpolation and Boltzmann transport (12 atoms, 5 bands, 672 irreducible k-points): 28 s on 4 vCPUs (AMD EPYC).", "Together these used 88 vCPU-minutes."]}}